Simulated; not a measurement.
{"formula": "PtHg4", "space_group": "Im-3m", "property": "Seebeck coefficient against doping and temperature", "of": {"carriers": "electrons"}, "method": {"name": "Boltzmann equation at a constant relaxation time, on HSE06's bands with spin–orbit coupling, as our own script fitted them to its levels and r²SCAN's", "program": "The DFT code and BoltzTraP2 26.3.1", "known_error": "In our tests on five undoped semimetals at 300 K, it had the wrong sign in two, and missed the measured coefficients by 8 to 79 μV/K, while it gave another, Fe₂VAl, a false gap of about 1 eV. In later tests with the DFT code on ScAs and WSi₂, whose bands overlap by over 1 eV, it had the right signs, and missed their small coefficients by up to 7 μV/K. Our only test on a doped crystal whose bands overlap by over 0.1 eV in r²SCAN was Cu₃SbSe₄, which is really a semiconductor, and there it missed measured coefficients by up to 370 μV/K."}, "notes": ["BoltzTraP2 interpolated the bands from 593 k-points that symmetry leaves distinct, and misses further points near the edges by about 1 meV.", "Each mass is that of one parabolic band with as many electrons and the same conductivity or Seebeck coefficient. Those are of the electrons alone, and count the undoped crystal's own among them.", "While one sign of carrier conducts, the coefficient depends on how the relaxation time changes with energy, and not on its length. The second set of values has scattering in proportion to the density of states, which in doped crystals missed measurements by more, nearly always falling short, and sometimes had the wrong sign. Among undoped semimetals it had the measured sign in CoSi, NbP, NbAs, TaAs and ScAs, but on r²SCAN's bands not in Fe₂VAl.", "Doping only moves the Fermi level in the static crystal's bands, which is crude at 10²¹ per cm³. Phonon drag and polarons are left out, and whether the crystal can be so doped or so heated isn't calculated."], "caution": "Some of these results are doubtful; see the notes after them.", "values": {"net_doping_per_cm3": [1e+18, 1e+19, 1e+20, 1e+21], "seebeck_coefficient_microvolt_per_K": {"300 K": [18, 18, 18, 8], "600 K": [33, 33, 33, 7], "900 K": [41, 41, 40, 6]}, "seebeck_coefficient_with_scattering_by_density_of_states_microvolt_per_K": {"300 K": [2, 2, 3, -23], "600 K": [1, 1, 0, -28], "900 K": [-6, -6, -8, -33]}, "conductivity_over_relaxation_time_1e18_per_ohm_m_s": {"300 K": [160, 160, 150, 99], "600 K": [160, 160, 150, 110], "900 K": [160, 160, 150, 120]}, "undoped_seebeck_coefficient_microvolt_per_K": {"300 K": 18, "600 K": 33, "900 K": 41}, "undoped_seebeck_coefficient_with_scattering_by_density_of_states_microvolt_per_K": {"300 K": 2, "600 K": 1, "900 K": -6}, "undoped_conductivity_over_relaxation_time_1e18_per_ohm_m_s": {"300 K": 160, "600 K": 160, "900 K": 160}, "undoped_carriers_of_each_sign_per_cm3": {"300 K": 5.6e+20, "600 K": 5.8e+20, "900 K": 6.3e+20}, "fermi_level_above_the_conduction_band_bottom_eV": {"300 K": [0.35, 0.35, 0.37, 0.54], "600 K": [0.36, 0.36, 0.37, 0.55], "900 K": [0.37, 0.37, 0.39, 0.56]}, "conductivity_mass_in_electron_masses": {"300 K": [0.35, 0.35, 0.35, 0.35], "600 K": [0.35, 0.35, 0.35, 0.35], "900 K": [0.35, 0.35, 0.35, 0.35]}, "seebeck_mass_in_electron_masses": {"300 K": [0.69, 0.69, 0.69, 0.7], "600 K": [0.69, 0.69, 0.69, 0.7], "900 K": [0.69, 0.69, 0.69, 0.7]}, "overlap_of_these_bands_eV": 0.55}, "structure": {"cell": {"a": 6.284}, "sites": [["Pt", "2a", 0, 0, 0], ["Hg", "8c", 0.25, 0.25, 0.25]], "relaxed_in": "r²SCAN", "starting_structure": "a measured one from the Crystallography Open Database"}, "ground_state": {"method": "r²SCAN", "program": "dft", "energy_above_hull_meV_per_atom": 0, "magnetic_order": "none"}, "notes_on_the_results": {"notes": ["The bands are r²SCAN's, corrected by a fit to HSE06's own levels at 49 k-points. Near the edges the fit misses a point that is left out of it by about 2 meV, on average.", "The bands have an overlap of 0.55 eV, against an overlap of 0.50 eV in r²SCAN with spin–orbit coupling. A narrow gap or an overlap can change much with the method, and these results with it. HSE06 was made self-consistent on a thin k-mesh, which can widen a narrow gap by about 0.05 eV.", "Within 0.3 eV of their bottom, the conduction bands have minima at H (one valley, shared by 2 bands). Valleys with a barrier of under 15 meV between them count as one.", "If the real crystal has a gap, even HSE06 may leave it too narrow or closed, since the structure was relaxed without one, which can move the bonds that set it.", "The undoped crystal's own electrons and holes change the coefficient by 10 μV/K or more up to 10²¹ per cm³ at 300 K, up to 10²¹ at 600 K and up to 10²¹ at 900 K, and the second set's often at heavier doping and lower temperature too. Those values, of which some even have their sign reversed, hang on the overlap, and on giving electrons and holes the same relaxation time.", "The undoped values hang on the overlap, and the coefficient above all on the assumption that electrons and holes have the same relaxation time. At 900 K the two sets disagree even in its sign, so the bands alone don't settle it.", "No doping that was calculated gives the coefficient the carriers' own sign, so they have no power factor."]}, "run_times": {"this_property": ["r²SCAN+SOC single point with band energies, 5 runs (5 atoms, 8×8×8 k-mesh): from 18 s (bands at 4 k-points) to 24 s (bands at 13 k-points) on 4 vCPUs (Intel Xeon), summing to 1.8 min.", "r²SCAN+SOC single point with band energies, 5 runs (5 atoms, 8×8×8 k-mesh): from 17 s (bands at 104 k-points) to 24 s (bands at 125 k-points) on 16 vCPUs (Intel Xeon), summing to 1.7 min.", "Gaussian-process model of a hybrid's correction to the bands, 3 runs: 2 s each on 4 vCPUs (AMD EPYC), summing to 6 s.", "HSE06+SOC single point with band energies, 2 runs (5 atoms, 3×3×3 k-mesh, light settings): 61 s (bands at 20 k-points) and 85 s (bands at 25 k-points) on 16 vCPUs (Intel Xeon).", "BoltzTraP2, band interpolation and Boltzmann transport (5 atoms, 5 bands, 593 irreducible k-points): 18 s on 4 vCPUs (AMD EPYC).", "BoltzTraP2, band interpolation and search for valleys (5 atoms, 5 bands, 593 irreducible k-points): 15 s on 4 vCPUs (AMD EPYC).", "Together these used 76 vCPU-minutes."]}}